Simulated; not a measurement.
{"material": "amorphous SiO₂/largely crystalline HfO₂ with an oxide layer of Ta, at 3.6×10¹⁴ cations/cm²", "family": "thinner and thicker dipole layers between amorphous silica and largely crystalline hafnia", "design": {"dopant": "Ta", "codopant": null, "share": 50, "cations": 4}, "added_cations_1e14_per_cm2": {"Ta": 3.63}, "method": "Learned potentials made this structure. NEP89 quenched the two films, and PET-MAD relaxed them, and then, with every mass set to 25 u, melted the middle of the stack at 5000 K, held it at 3200 K for 4.5 ps, cooled it to 1400 K in 9 ps and then to 100 K, and relaxed it. r²SCAN at 500 eV (PAW, Γ point, dipole correction) then relaxed it for up to 12 steps, towards 0.12 eV/Å. Atoms tagged 0 stayed where the potentials put them, and those tagged 2 moved as one body. The undoped stacks' and crystalline oxides' values were calculated beforehand in the DFT code, with the same PAW files. A threshold shift is the vacuum step of a blank, which is the same stack with a layer of HfO₂, less this stack's. The blank's layer has as many cations as this one. What HSE06 adds to the blank is taken from a blank with eight. No cell was tested for whether bonds still join the silica to the hafnia.", "check_against_measurements": "At this dose the method failed its check. With La, Al and Y, mean shifts from the blank were 0.165 V off, where predicting no shift gives 0.166, though the three came out in the measured order. From the stack with no layer, which wasn't the check's zero, they were 0.05 V off. The measured values were interpolated or scaled from other doses, and the other elements and quantities are unchecked at this one. Measured with Ta alone, in other stacks: about +0.1 V from a cap of unknown dose (Sato et al., VLSI Symposium 2008).", "limits": "There is no silicon channel, gate metal or fixed charge, and the layer was put at the interface by hand. The potentials have no explicit long-range electrostatics. PET-MAD's energies favour large dipoles more than r²SCAN's do, so it probably exaggerates differences between layers. The slab's free faces can set its gap. The melt's height is fixed by an assumed volume for each oxide, which the added thickness mostly repeats.", "note": "This is one small glass. Its step scatters from glass to glass by 0.6 to 1.2 V, depending on the layer, so only the mean of many is a prediction. A state's shares are as the DFT code divides it among the atoms, and another division would give other shares.", "zero_of_the_shifts": "The blank only adds HfO₂ to HfO₂, which should shift nothing, yet its vacuum step lies 0.21 ± 0.05 V from that of the stack with no layer, for an unknown cause. So the zero of these shifts is unsure by about that much, and those from the blank were mostly more negative than the measured ones.", "threshold_shift_of_all_cells_V": {"mean": -0.264, "standard_error": 0.068, "cells": 128, "mean_from_the_stack_with_no_layer": -0.051}, "r2SCAN": {"vacuum_step_hafnia_less_silica_eV": -1.688, "slab_gap_eV": 3.839, "highest_filled_state_shares": {"O": 0.95, "Si": 0.0, "Hf": 0.04, "Ta": 0.0}, "lowest_empty_state_shares": {"O": 0.42, "Si": 0.0, "Hf": 0.56, "Ta": 0.02}, "threshold_shift_V": -0.559, "largest_force_left_eV_per_angstrom": 0.098, "dopants": {"Ta": {"effective_coordination_number": 4.81, "oxygen_bond_angstrom": 1.925, "share_of_its_oxygens_on_Si": 0.21, "share_of_its_oxygens_on_Hf": 0.89}}, "Si_O_Si_bridges": 41, "oxygens_on_one_Si": 14, "O_O_bonds": 0}, "structure_from_the_learned_potentials": {"cell_angstrom": [10.5, 10.5, 28.0], "elements": "O O O O Si Si O Si Si Si Si O O Si O O O O Si O O O Si O O O Si Si O Si Si Si Si O O O O Si O O O Si O Si O O O O Si O O O O O O Si Si O Si O O O O O Si O O O O Si O O Hf O O O O O O O O O O O O O O Hf O Hf O Hf O O Hf O O O O O Hf Hf O Hf O O O O O Hf O Hf Hf Hf O Hf O Hf O Hf O O O O O O Hf Hf Hf O Hf O O O Hf Hf Hf O O O O Hf Hf O O O O O Ta Ta O O O Ta Ta O O O", "tags": "11100110101111110100100100100100010101110111101110000011010011101010010111211112112221122211221212112121222222211222121212121112221211212112111211111111111111", "positions_angstrom": [[1.143, 4.588, 11.234], [9.477, 4.85, 16.536], [0.426, 0.528, 14.741], [1.158, 9.436, 7.227], [10.282, 9.322, 8.034], [6.109, 4.51, 14.161], [5.19, 9.727, 18.757], [3.871, 9.848, 6.542], [1.268, 5.299, 12.704], [7.702, 5.45, 6.493], [3.559, 0.358, 9.364], [3.567, 7.034, 10.385], [1.668, 6.842, 12.357], [0.055, 4.948, 15.344], [4.044, 9.825, 15.285], [6.569, 10.384, 12.063], [6.388, 6.367, 6.294], [2.006, 9.01, 10.988], [8.786, 3.986, 8.886], [4.925, 8.612, 6.372], [10.255, 4.531, 9.093], [4.45, 1.598, 8.863], [5.206, 7.167, 7.055], [0.287, 0.216, 11.852], [5.641, 7.363, 8.62], [8.546, 9.056, 5.454], [5.879, 7.272, 12.811], [4.771, 2.083, 7.35], [7.656, 3.997, 5.759], [1.055, 5.194, 9.711], [1.164, 9.407, 5.616], [3.706, 4.853, 7.95], [9.131, 0.048, 5.857], [4.779, 5.044, 9.22], [3.899, 6.18, 7.014], [8.02, 3.63, 10.307], [9.299, 10.493, 7.486], [7.28, 2.991, 11.625], [6.673, 1.091, 14.344], [5.407, 5.952, 13.751], [9.624, 7.906, 7.573], [1.034, 10.235, 10.548], [4.637, 8.315, 13.042], [7.598, 0.616, 13.097], [4.424, 10.396, 10.635], [0.422, 7.996, 5.208], [2.035, 0.767, 9.788], [5.948, 6.738, 11.249], [5.034, 6.537, 9.901], [3.931, 3.467, 7.118], [6.352, 2.299, 7.218], [4.395, 0.877, 6.307], [0.125, 0.099, 5.15], [2.744, 9.601, 5.357], [10.446, 5.234, 13.72], [5.243, 0.771, 11.724], [9.46, 7.758, 5.937], [0.992, 6.811, 9.882], [7.792, 2.586, 6.564], [8.871, 6.288, 5.717], [6.973, 4.047, 12.873], [5.874, 2.239, 11.249], [7.241, 7.77, 13.501], [8.246, 1.367, 5.574], [3.58, 8.594, 14.267], [8.867, 2.793, 7.775], [2.52, 4.628, 13.453], [2.251, 5.004, 8.649], [7.91, 5.144, 8.099], [2.105, 7.431, 10.899], [3.472, 9.816, 8.13], [10.419, 9.567, 9.59], [4.806, 1.276, 14.898], [2.14, 9.049, 13.783], [1.578, 9.474, 22.847], [4.272, 7.676, 17.651], [6.421, 8.294, 15.91], [6.738, 5.094, 15.59], [3.609, 7.263, 15.192], [6.821, 5.976, 22.85], [8.885, 7.671, 16.627], [2.647, 9.778, 19.264], [1.893, 7.724, 21.03], [9.636, 9.479, 22.797], [9.632, 5.984, 22.805], [5.775, 3.434, 18.311], [4.675, 0.996, 17.026], [5.673, 0.727, 22.419], [4.423, 4.234, 20.837], [8.265, 5.98, 21.328], [7.728, 8.728, 19.017], [5.373, 6.684, 16.075], [4.423, 0.727, 20.832], [7.149, 4.229, 21.034], [5.291, 1.313, 18.852], [7.148, 0.728, 21.034], [3.156, 5.968, 19.201], [4.379, 5.986, 22.795], [6.244, 6.193, 17.959], [2.907, 2.153, 15.33], [5.677, 4.228, 22.422], [3.556, 9.602, 17.423], [7.147, 7.728, 21.037], [3.894, 4.177, 18.613], [1.896, 0.727, 21.03], [9.675, 0.728, 20.844], [9.635, 2.478, 22.799], [6.822, 9.478, 22.85], [1.894, 4.23, 21.024], [3.011, 9.476, 21.314], [4.38, 9.479, 22.787], [0.976, 0.531, 19.038], [0.288, 9.527, 13.461], [0.43, 0.726, 22.425], [9.674, 4.23, 20.845], [5.673, 7.727, 22.423], [0.761, 3.436, 15.289], [0.431, 4.227, 22.426], [8.695, 3.201, 18.603], [0.428, 7.725, 22.428], [10.266, 9.554, 18.752], [1.577, 5.973, 22.848], [8.318, 10.308, 16.172], [1.578, 2.48, 22.841], [1.89, 8.3, 17.12], [3.478, 2.348, 19.251], [5.923, 7.91, 19.06], [3.014, 5.978, 21.317], [8.263, 9.478, 21.326], [4.38, 2.479, 22.786], [0.009, 4.136, 18.799], [6.822, 2.478, 22.846], [4.911, 3.491, 14.634], [7.238, 1.038, 18.588], [8.265, 2.478, 21.325], [9.459, 7.739, 18.495], [3.012, 2.479, 21.312], [3.93, 5.196, 16.726], [0.727, 2.484, 19.521], [9.676, 7.725, 20.844], [0.636, 6.298, 18.458], [2.882, 4.166, 15.287], [7.512, 4.529, 17.557], [4.422, 7.726, 20.834], [4.289, 1.01, 13.003], [8.686, 10.076, 13.63], [9.845, 8.032, 14.323], [1.958, 4.066, 17.683], [8.194, 8.621, 15.112], [2.261, 6.552, 17.456], [8.258, 1.886, 12.315], [8.564, 5.85, 19.118], [7.568, 2.762, 16.296], [1.143, 1.63, 15.936], [8.345, 1.388, 17.178], [1.411, 5.795, 15.789], [2.005, 0.546, 17.225], [10.275, 1.638, 17.298]]}, "structure_after_r2SCAN": {"cell_angstrom": [10.5, 10.5, 28.0], "elements": "O O O O Si Si O Si Si Si Si O O Si O O O O Si O O O Si O O O Si Si O Si Si Si Si O O O O Si O O O Si O Si O O O O Si O O O O O O Si Si O Si O O O O O Si O O O O Si O O Hf O O O O O O O O O O O O O O Hf O Hf O Hf O O Hf O O O O O Hf Hf O Hf O O O O O Hf O Hf Hf Hf O Hf O Hf O Hf O O O O O O Hf Hf Hf O Hf O O O Hf Hf Hf O O O O Hf Hf O O O O O Ta Ta O O O Ta Ta O O O", "tags": "11100110101111110100100100100100010101110111101110000011010011101010010111211112112221122211221212112121222222211222121212121112221211212112111211111111111111", "positions_angstrom": [[1.309, 4.406, 11.188], [10.096, 4.447, 16.554], [0.908, 0.165, 14.645], [1.158, 9.436, 7.227], [10.282, 9.322, 8.034], [6.622, 4.185, 14.115], [5.834, 9.383, 18.622], [3.871, 9.848, 6.542], [1.613, 5.012, 12.674], [7.702, 5.45, 6.493], [3.695, 0.293, 9.382], [3.706, 7.098, 10.405], [1.99, 6.576, 12.402], [0.6, 4.572, 15.307], [4.622, 9.479, 15.217], [6.916, 10.06, 11.878], [6.388, 6.367, 6.294], [1.862, 8.853, 11.224], [8.786, 3.986, 8.886], [4.925, 8.612, 6.372], [10.244, 4.561, 9.123], [4.45, 1.598, 8.863], [5.206, 7.167, 7.055], [0.508, 0.259, 11.927], [5.641, 7.363, 8.62], [8.546, 9.056, 5.454], [6.308, 6.943, 12.728], [4.771, 2.083, 7.35], [7.656, 3.997, 5.759], [1.086, 5.126, 9.738], [1.164, 9.407, 5.616], [3.706, 4.853, 7.95], [9.131, 0.048, 5.857], [4.786, 5.015, 9.203], [3.899, 6.18, 7.014], [8.103, 3.516, 10.271], [9.299, 10.493, 7.486], [7.565, 2.687, 11.553], [7.172, 0.754, 14.165], [5.891, 5.619, 13.704], [9.624, 7.906, 7.573], [1.102, 10.208, 10.59], [5.107, 8.001, 13.009], [8.025, 0.252, 12.873], [4.661, 10.222, 10.527], [0.422, 7.996, 5.208], [2.206, 0.647, 9.902], [6.159, 6.476, 11.152], [5.124, 6.478, 9.888], [3.931, 3.467, 7.118], [6.352, 2.299, 7.218], [4.395, 0.877, 6.307], [0.125, 0.099, 5.15], [2.744, 9.601, 5.357], [10.839, 4.904, 13.728], [5.572, 0.459, 11.649], [9.46, 7.758, 5.937], [1.062, 6.733, 9.998], [7.792, 2.586, 6.564], [8.871, 6.288, 5.717], [7.444, 3.713, 12.829], [6.142, 1.96, 11.229], [7.72, 7.398, 13.334], [8.246, 1.367, 5.574], [4.069, 8.271, 14.235], [8.867, 2.793, 7.775], [2.911, 4.304, 13.311], [2.251, 5.004, 8.649], [7.91, 5.144, 8.099], [2.227, 7.298, 10.973], [3.472, 9.816, 8.13], [10.506, 9.584, 9.589], [5.337, 0.934, 14.81], [2.646, 8.768, 13.774], [2.281, 9.15, 22.686], [4.893, 7.34, 17.532], [7.019, 7.949, 15.806], [7.313, 4.75, 15.502], [4.12, 6.931, 15.157], [7.523, 5.652, 22.689], [9.512, 7.342, 16.443], [3.29, 9.461, 19.13], [2.595, 7.4, 20.87], [10.338, 9.155, 22.637], [10.335, 5.659, 22.644], [6.4, 3.072, 18.165], [5.269, 0.665, 16.907], [6.376, 0.402, 22.258], [5.125, 3.91, 20.676], [8.967, 5.656, 21.167], [8.404, 8.376, 18.842], [5.953, 6.352, 15.977], [5.125, 0.402, 20.671], [7.851, 3.904, 20.874], [5.943, 0.965, 18.709], [7.85, 0.404, 20.873], [3.789, 5.612, 19.037], [5.081, 5.662, 22.634], [6.828, 5.825, 17.854], [3.446, 1.814, 15.184], [6.379, 3.904, 22.261], [4.173, 9.265, 17.317], [7.849, 7.404, 20.876], [4.506, 3.826, 18.435], [2.598, 0.402, 20.869], [10.378, 0.404, 20.683], [10.337, 2.154, 22.638], [7.524, 9.154, 22.689], [2.596, 3.906, 20.864], [3.713, 9.152, 21.153], [5.082, 9.155, 22.626], [1.611, 0.214, 18.904], [0.818, 9.233, 13.258], [1.133, 0.402, 22.264], [10.377, 3.906, 20.684], [6.375, 7.403, 22.262], [1.302, 3.076, 15.176], [1.133, 3.903, 22.265], [9.272, 2.822, 18.564], [1.131, 7.401, 22.268], [10.905, 9.231, 18.59], [2.28, 5.649, 22.688], [8.917, 9.976, 15.97], [2.28, 2.156, 22.68], [2.477, 7.972, 17.052], [4.126, 2.006, 19.104], [6.6, 7.585, 18.918], [3.716, 5.654, 21.156], [8.965, 9.154, 21.165], [5.083, 2.155, 22.625], [0.629, 3.769, 18.627], [7.524, 2.154, 22.685], [5.429, 3.155, 14.548], [7.867, 0.63, 18.411], [8.968, 2.154, 21.164], [10.132, 7.405, 18.296], [3.714, 2.155, 21.151], [4.513, 4.854, 16.559], [1.394, 2.164, 19.392], [10.378, 7.401, 20.683], [1.269, 5.916, 18.307], [3.412, 3.827, 15.134], [8.103, 4.167, 17.501], [5.125, 7.402, 20.673], [4.68, 0.613, 12.975], [9.114, 9.704, 13.397], [10.385, 7.738, 14.117], [2.599, 3.668, 17.498], [8.747, 8.292, 14.927], [2.894, 6.229, 17.294], [8.598, 1.543, 12.051], [9.196, 5.526, 18.974], [8.199, 2.416, 16.168], [1.707, 1.254, 15.797], [8.971, 1.028, 17.022], [1.962, 5.437, 15.679], [2.6, 0.18, 17.072], [10.887, 1.34, 17.205]]}, "run_times": ["melt and quench of 2 cells with the learned potential PET-MAD, 64 runs (158 atoms): 1,997 to 5,531 s each on 4 vCPUs (AMD EPYC, Intel Xeon).", "r²SCAN relaxation, 128 runs (158 atoms): 118 to 1,079 s each on 16 vCPUs (AMD EPYC, Intel Xeon).", "HSE06 single point, 4 runs (158 atoms): 459 to 984 s each on 16 vCPUs (AMD EPYC, Intel Xeon)."]}